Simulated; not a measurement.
{"formula": "Na3LiPa2Se6", "space_group": "C2/m", "property": "magnetic ground state among collinear orders", "method": {"name": "r²SCAN+rVV10", "program": "dft", "known_error": "On compounds of Ce, Yb and the actinides in our tests, it told rightly whether a magnet has a net moment or is an antiferromagnet in 29 of 41, and gave moments to 30 of 43 that have no magnetic order. Its competing phases and elements may have used any of our builds. Put on one zero, their energies agreed within 0.13 meV per atom in nine of ten, but about one magnetic run in fifty ended in another state."}, "notes": ["The moments are spins alone, and a site's is that within a sphere whose radius is about 0.4 of its atom's shortest bond.", "The values with spin–orbit coupling rest on a further run, with no atom moved and the spins started along c. All the others leave it out.", "Few compounds of Pa have been made, so a missing competing phase is likelier than usual.", "A partly filled 5f shell has several states in r²SCAN, and a calculation can end in one that is up to 0.1 eV per atom above the lowest, with another gap and another ranking of the magnetic orders.", "The moments on protactinium are the spins alone, without the orbital moment, which opposes the spin and is usually as large or larger. The real moments on protactinium, and their order, may be quite different, or they may vanish.", "The fillings of the 5f orbitals in these states weren't compared, so some of the difference between them may not be a coupling of the spins.", "r²SCAN puts the filled 5f levels of protactinium too high and the empty ones too low, so the real gap may be much wider than r²SCAN's.", "With spin–orbit coupling a gap in r²SCAN+rVV10 is usually too narrow, so it needn't be nearer the real one than the gap without."], "caution": "Some of these results are doubtful; see the notes after them.", "values": {"magnetic_order": "antiferromagnetic", "kind_of_order_is_decided_in_this_method": true, "net_moment_μB_per_formula_unit": 0.0, "site_moments_μB": {"Pa": [0.97, -0.97]}, "with_spin_orbit": {"sizes_of_spin_moments_μB": {"Pa": 0.89}}, "without_it_on_the_same_k_points": {"sizes_of_spin_moments_μB": {"Pa": 0.97}}, "list_of_orders": [{"order": "spins opposed in all of the Pa–Pa pairs at 4.05 Å, all at 4.22 Å, none at 7.25 Å and all at 7.28 Å", "energy_meV_per_magnetic_atom": -94}, {"order": "the ground state's order (spins opposed in all of the Pa–Pa pairs at 4.05 Å, all at 4.22 Å, all at 7.25 Å and none at 7.28 Å)", "energy_meV_per_magnetic_atom": -94}, {"order": "spins opposed in all of the Pa–Pa pairs at 4.05 Å, none at 4.22 Å, none at 7.25 Å and all at 7.28 Å", "energy_meV_per_magnetic_atom": -92}, {"order": "spins opposed in half of the Pa–Pa pairs at 4.05 Å, all at 4.22 Å, half at 7.25 Å and none at 7.28 Å", "energy_meV_per_magnetic_atom": -92}, {"order": "parallel spins", "energy_meV_per_magnetic_atom": 0}]}, "structure": {"cell": {"a": 7.202, "b": 12.466, "c": 7.231, "beta": 109.38}, "sites": [["Na", "2a", 0, 0, 0], ["Na", "4g", 0, 0.3364, 0], ["Li", "2d", 0, 0.5, 0.5], ["Pa", "4h", 0, 0.167, 0.5], ["Se", "4i", 0.2386, 0, 0.7341], ["Se", "8j", 0.2475, 0.3305, 0.7332]], "relaxed_in": "r²SCAN+rVV10", "starting_structure": "a calculated one from the Alexandria database"}, "ground_state": {"method": "r²SCAN+rVV10", "program": "dft", "energy_above_hull_meV_per_atom": 3}, "notes_on_the_results": {"notes": ["By their coarse meshes of k-points, the list's energies can be several meV off.", "Spins are opposed in all of the Pa–Pa pairs at 4.16 Å. The spins form alternating (010) layers, 2.1 to 4.2 Å apart.", "This is the lowest state found from 13 collinear starts. The list's distances and energies, per Pa, are from rougher runs with fewer k-points, on the structure relaxed from parallel spins. With the two compared states relaxed and with the full k-points, this state lies 121 meV per Pa below parallel spins. The order that is lowest in the list has no final run to set against this one, so the pattern of the opposed spins is in doubt. The list leaves out further states, from −92 up."]}}